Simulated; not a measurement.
{"formula": "Tl3Bi3NpS8", "space_group": "R-3m", "property": "altermagnetism and spin splitting", "method": {"name": "r²SCAN+rVV10", "program": "dft", "known_error": "Its classing of a given order agreed with a second analysis for all 137 antiferromagnets in our tests, so it is as sure as the calculated order and structure."}, "notes": ["These values belong to the calculated collinear order, which may well not be the real one, and another order would have others.", "The values leave out spin–orbit coupling.", "The remaining notes are on the crystal's structure and ground state.", "A partly filled 5f shell has several states in r²SCAN, and a calculation can end in one that is up to 0.1 eV per atom above the lowest, with another gap and another ranking of the magnetic orders.", "The moments on neptunium are the spins alone, without the orbital moment, which opposes the spin and is usually as large or larger. The real moments on neptunium, and their order, may be quite different, or they may vanish.", "r²SCAN puts the filled 5f levels of neptunium too high and the empty ones too low, so the real gap may be much wider than r²SCAN's.", "The ground state's band edges weren't searched for again with spin–orbit coupling, so its gap with that may be too wide. The ground state's two gaps alone don't show whether spin–orbit coupling has inverted the bands.", "With spin–orbit coupling a gap in r²SCAN+rVV10 is usually too narrow, unless the bands are inverted, so it needn't be nearer the real one than the gap without.", "r²SCAN+rVV10 can choose the wrong magnetic order, or give one to a crystal that really has none."], "caution": "The crystal's structure or ground state is in some doubt; see the notes after the results.", "values": {"is_altermagnet": false, "largest_spin_moment_within_a_sphere_μB": 2.95}, "structure": {"cell": {"a": 8.119, "c": 22.254}, "sites": [["Tl", "9d", 0.5, 0, 0.5], ["Bi", "9e", 0.5, 0, 0], ["Np", "3a", 0, 0, 0], ["S", "6c", 0, 0, 0.2625], ["S", "18h", 0.1601, 0.8399, 0.0679]], "relaxed_in": "r²SCAN+rVV10", "starting_structure": "a calculated one from the Alexandria database"}, "ground_state": {"method": "r²SCAN+rVV10", "program": "dft", "energy_above_hull_meV_per_atom": 10, "magnetic_order": "antiferromagnetic", "kind_of_order_is_decided_in_this_method": false}, "notes_on_the_results": {"notes": ["In the calculated order, spins are parallel out to 8.12 Å, and opposed in all of the Np–Np pairs at 8.77 Å and in all at 11.95 Å. The real crystal's pattern can be another.", "It isn't an altermagnet, since a translation takes one spin's atoms to the other's, which makes the two spins' bands the same at every k-point. None of the orders that were searched is one.", "The remaining notes are on the crystal's structure and ground state.", "Its orders lie further apart than couplings of spins could put them, mostly by their fillings of the 5f orbitals, so the order is in doubt."]}}